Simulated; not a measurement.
{"material": "amorphous SiO₂/largely crystalline HfO₂ with an oxide layer of 75% Mg and 25% Ca", "family": "dipole layers between amorphous silica and largely crystalline hafnia", "design": {"dopant": "Mg", "codopant": "Ca", "share": 25}, "added_cations_1e14_per_cm2": {"Ca": 1.81, "Mg": 5.44}, "method": "Learned potentials made this structure. NEP89 quenched the two films, and PET-MAD relaxed them, and then, with every mass set to 25 u, melted the middle of the stack at 5000 K, held it at 3200 K for 4.5 ps, cooled it to 1400 K in 9 ps and then to 100 K, and relaxed it. r²SCAN at 500 eV (PAW, Γ point, dipole correction) then relaxed it for up to 12 steps, towards 0.12 eV/Å. Atoms tagged 0 stayed where the potentials put them, and those tagged 2 moved as one body. The undoped stacks' and crystalline oxides' values were calculated beforehand in the DFT code, with the same PAW files. A threshold shift is the vacuum step of a blank, which is the same stack with a layer of HfO₂, less this stack's.", "check_against_measurements": "This method missed its check: for six elements, differences between mean shifts were 0.32 V off, where 0.25 was allowed and predicting no change gives 0.44. That supports a large change's direction, and not its size. The other quantities are unchecked. No measured shift was compared for Ca.", "limits": "There is no silicon channel, gate metal or fixed charge, and the layer was put at the interface by hand. The potentials have no explicit long-range electrostatics. PET-MAD's energies favour large dipoles more than r²SCAN's do, so it probably exaggerates differences between layers. The slab's free faces can set its gap. The melt's height is fixed by an assumed volume for each oxide, which the added thickness mostly repeats.", "note": "This is one small glass. Its step scatters from glass to glass by 0.6 to 1.2 V, depending on the layer, so only the mean of many is a prediction. A state's shares are as the DFT code divides it among the atoms, and another division would give other shares.", "zero_of_the_shifts": "The blank only adds HfO₂ to HfO₂, which should shift nothing, yet its vacuum step lies 0.26 ± 0.05 V from that of the stack with no layer, for an unknown cause. So the zero of these shifts is unsure by about that much, and those from the blank were mostly more negative than the measured ones.", "threshold_shift_of_all_cells_V": {"mean": -0.391, "standard_error": 0.074, "cells": 128, "mean_from_the_stack_with_no_layer": -0.126}, "r2SCAN": {"vacuum_step_hafnia_less_silica_eV": -2.214, "slab_gap_eV": 3.928, "highest_filled_state_shares": {"Si": 0.04, "O": 0.95, "Hf": 0.0, "Mg": 0.01, "Ca": 0.0}, "lowest_empty_state_shares": {"Si": 0.0, "O": 0.4, "Hf": 0.6, "Mg": 0.01, "Ca": 0.0}, "threshold_shift_V": 0.419, "largest_force_left_eV_per_angstrom": 0.1, "dopants": {"Ca": {"effective_coordination_number": 4.36, "oxygen_bond_angstrom": 2.322, "share_of_its_oxygens_on_Si": 0.64, "share_of_its_oxygens_on_Hf": 0.45}, "Mg": {"effective_coordination_number": 3.92, "oxygen_bond_angstrom": 2.023, "share_of_its_oxygens_on_Si": 0.29, "share_of_its_oxygens_on_Hf": 0.76}}, "Si_O_Si_bridges": 44, "oxygens_on_one_Si": 8, "O_O_bonds": 0}, "structure_from_the_learned_potentials": {"cell_angstrom": [10.5, 10.5, 28.0], "elements": "Si O O Si O O Si O O O O O O O O O O O Si Si O Si O O O O Si Si O O Si O O Si Si O Si O Si Si O O O O Si Si O O O O O O O Si Si O O O Si Si Si O O Si O O O Si O O O Si O O O O Hf O O O O Hf O O O O Hf O O O O O O Hf O Hf O O Hf O O O O Hf Hf Hf Hf Hf O Hf Hf Hf Hf O Hf Hf Hf O Hf O O O O Hf O Hf O O O O O O O O O O Hf O O Hf O Hf O O Mg O Mg Ca Mg O Mg O Ca O O O Mg O O Mg", "tags": "0010011010001101100100001001101110110010011110000110110111001001011101011112112111121122221212222122122211212111212211221112211122121222112221121111111111111111", "positions_angstrom": [[9.808, 4.388, 5.933], [6.827, 3.411, 7.727], [9.36, 7.04, 11.909], [0.954, 9.727, 6.381], [6.502, 7.398, 5.385], [6.76, 6.681, 11.552], [2.992, 4.506, 9.14], [2.878, 5.903, 8.289], [8.302, 7.784, 9.716], [0.759, 0.532, 5.395], [5.803, 4.938, 5.937], [9.678, 7.114, 7.389], [6.698, 4.181, 14.246], [3.637, 1.759, 11.412], [9.866, 4.404, 7.548], [3.15, 8.347, 9.278], [5.665, 0.156, 11.905], [4.779, 7.23, 7.222], [6.358, 0.833, 6.369], [6.59, 9.913, 13.047], [8.28, 4.0, 5.539], [10.03, 7.358, 5.825], [0.396, 3.266, 5.44], [7.738, 0.859, 7.267], [6.26, 4.473, 10.138], [0.888, 8.255, 5.699], [6.811, 3.658, 6.13], [7.996, 7.692, 11.316], [3.358, 7.582, 11.991], [4.859, 0.7, 7.085], [10.486, 4.209, 9.013], [4.982, 6.708, 9.747], [5.925, 2.745, 12.319], [3.263, 0.778, 7.519], [5.808, 3.371, 9.013], [3.345, 4.779, 10.663], [3.914, 7.117, 8.565], [10.159, 9.804, 7.403], [5.256, 1.615, 11.332], [6.037, 6.415, 6.58], [4.265, 3.652, 8.546], [9.422, 1.511, 11.984], [5.848, 1.954, 9.848], [1.553, 3.797, 8.917], [5.594, 5.744, 10.876], [0.844, 1.93, 6.245], [7.196, 6.24, 7.739], [6.655, 10.052, 5.388], [10.175, 5.834, 5.259], [1.078, 1.468, 10.482], [0.907, 5.606, 12.276], [2.39, 1.992, 6.808], [1.052, 7.777, 10.818], [2.55, 0.884, 10.564], [7.415, 8.677, 5.782], [7.659, 9.04, 12.147], [9.672, 3.143, 9.905], [2.479, 9.919, 11.249], [9.21, 0.554, 7.914], [8.287, 7.394, 8.157], [9.956, 1.643, 10.522], [6.299, 2.237, 5.524], [8.869, 8.301, 5.138], [2.583, 8.364, 10.816], [10.222, 1.77, 7.445], [10.309, 5.643, 9.772], [2.823, 6.197, 14.201], [5.409, 3.926, 13.325], [7.6, 8.695, 7.424], [9.194, 0.578, 9.52], [2.43, 9.941, 7.049], [0.172, 6.421, 11.125], [9.606, 5.004, 19.119], [4.968, 6.872, 15.415], [6.27, 0.01, 19.281], [6.269, 9.029, 22.851], [5.987, 8.312, 16.324], [6.64, 8.086, 18.532], [2.771, 9.032, 22.853], [2.643, 4.858, 19.259], [8.07, 1.428, 17.889], [0.301, 8.219, 16.804], [5.003, 5.312, 12.446], [4.516, 6.627, 20.849], [2.365, 1.328, 15.685], [4.602, 9.605, 17.27], [4.514, 2.629, 22.425], [9.767, 6.59, 22.81], [1.018, 9.351, 21.04], [2.768, 3.777, 22.863], [7.37, 6.805, 16.501], [6.265, 1.336, 22.796], [6.376, 5.309, 19.255], [2.768, 10.466, 21.32], [1.01, 1.381, 20.84], [6.27, 10.467, 21.323], [4.514, 1.376, 20.839], [0.991, 6.353, 17.273], [9.769, 10.471, 21.326], [9.769, 9.034, 22.858], [2.197, 4.317, 16.442], [4.519, 9.349, 21.034], [8.018, 1.38, 20.844], [4.519, 7.883, 22.43], [1.001, 0.916, 18.746], [7.968, 6.399, 18.369], [1.015, 2.629, 22.43], [3.62, 2.856, 15.947], [6.262, 3.778, 22.853], [0.999, 4.598, 18.19], [8.013, 9.767, 18.534], [7.818, 3.173, 18.839], [8.02, 7.883, 22.43], [9.231, 8.059, 18.205], [6.266, 5.217, 21.329], [2.766, 5.218, 21.335], [3.07, 6.285, 16.178], [0.791, 10.272, 17.081], [1.018, 7.885, 22.435], [9.766, 1.338, 22.8], [4.149, 6.557, 17.958], [2.857, 0.179, 19.115], [5.907, 2.802, 18.953], [9.768, 5.22, 21.336], [8.021, 6.629, 20.848], [4.552, 4.494, 18.563], [9.801, 0.013, 19.272], [7.803, 4.372, 17.324], [8.018, 4.103, 21.043], [8.022, 9.352, 21.037], [3.514, 2.636, 18.082], [2.768, 6.59, 22.806], [5.395, 1.627, 16.446], [2.764, 1.336, 22.791], [1.017, 4.104, 21.048], [6.271, 6.587, 22.8], [7.397, 1.189, 15.923], [0.468, 2.596, 17.847], [4.513, 4.1, 21.038], [8.016, 2.631, 22.43], [9.765, 3.78, 22.862], [4.74, 1.055, 18.439], [4.831, 4.457, 16.608], [1.014, 6.632, 20.852], [2.815, 5.315, 12.42], [5.788, 8.907, 14.083], [0.392, 1.613, 15.949], [8.296, 2.683, 13.254], [6.537, 5.146, 15.909], [7.525, 9.777, 16.535], [2.809, 10.011, 16.403], [3.219, 0.832, 9.105], [1.059, 7.53, 13.628], [7.182, 0.616, 13.973], [2.269, 8.199, 16.001], [4.052, 3.481, 14.057], [4.55, 7.299, 13.536], [10.076, 8.11, 15.118], [9.099, 2.003, 15.32], [4.76, 7.912, 19.194]]}, "structure_after_r2SCAN": {"cell_angstrom": [10.5, 10.5, 28.0], "elements": "Si O O Si O O Si O O O O O O O O O O O Si Si O Si O O O O Si Si O O Si O O Si Si O Si O Si Si O O O O Si Si O O O O O O O Si Si O O O Si Si Si O O Si O O O Si O O O Si O O O O Hf O O O O Hf O O O O Hf O O O O O O Hf O Hf O O Hf O O O O Hf Hf Hf Hf Hf O Hf Hf Hf Hf O Hf Hf Hf O Hf O O O O Hf O Hf O O O O O O O O O O Hf O O Hf O Hf O O Mg O Mg Ca Mg O Mg O Ca O O O Mg O O Mg", "tags": "0010011010001101100100001001101110110010011110000110110111001001011101011112112111121122221212222122122211212111212211221112211122121222112221121111111111111111", "positions_angstrom": [[9.808, 4.388, 5.933], [6.827, 3.411, 7.727], [9.413, 7.05, 11.898], [0.954, 9.727, 6.381], [6.502, 7.398, 5.385], [6.83, 6.751, 11.531], [2.964, 4.489, 9.13], [2.878, 5.903, 8.289], [8.353, 7.809, 9.702], [0.759, 0.532, 5.395], [5.803, 4.938, 5.937], [9.678, 7.114, 7.389], [6.683, 4.159, 14.179], [3.659, 1.721, 11.416], [9.866, 4.404, 7.548], [3.175, 8.369, 9.255], [5.726, 0.151, 11.805], [4.779, 7.23, 7.222], [6.358, 0.833, 6.369], [6.685, 9.993, 12.958], [8.28, 4.0, 5.539], [10.03, 7.358, 5.825], [0.396, 3.266, 5.44], [7.738, 0.859, 7.267], [6.317, 4.493, 10.102], [0.888, 8.255, 5.699], [6.811, 3.658, 6.13], [8.087, 7.747, 11.298], [3.405, 7.68, 11.963], [4.859, 0.7, 7.085], [10.496, 4.185, 9.0], [4.971, 6.687, 9.753], [5.935, 2.747, 12.245], [3.263, 0.778, 7.519], [5.809, 3.386, 8.995], [3.204, 4.704, 10.673], [3.914, 7.117, 8.565], [10.159, 9.804, 7.403], [5.272, 1.605, 11.27], [6.037, 6.415, 6.58], [4.265, 3.652, 8.546], [9.476, 1.471, 11.981], [5.855, 1.958, 9.798], [1.547, 3.765, 8.822], [5.714, 5.792, 10.835], [0.844, 1.93, 6.245], [7.196, 6.24, 7.739], [6.655, 10.052, 5.388], [10.175, 5.834, 5.259], [1.104, 1.529, 10.462], [0.923, 5.59, 12.325], [2.39, 1.992, 6.808], [1.101, 7.726, 10.8], [2.55, 0.896, 10.547], [7.415, 8.677, 5.782], [7.77, 9.11, 12.104], [9.671, 3.13, 9.909], [2.401, 9.934, 11.211], [9.21, 0.554, 7.914], [8.287, 7.394, 8.157], [9.979, 1.63, 10.509], [6.299, 2.237, 5.524], [8.869, 8.301, 5.138], [2.596, 8.388, 10.782], [10.222, 1.77, 7.445], [10.34, 5.602, 9.798], [2.904, 6.25, 14.121], [5.419, 3.947, 13.213], [7.6, 8.695, 7.424], [9.214, 0.561, 9.521], [2.43, 9.941, 7.049], [0.219, 6.385, 11.141], [9.66, 5.19, 18.954], [5.033, 6.998, 15.299], [6.328, 0.189, 19.116], [6.338, 9.251, 22.683], [6.066, 8.466, 16.154], [6.722, 8.262, 18.359], [2.84, 9.254, 22.685], [2.712, 5.048, 19.099], [8.114, 1.613, 17.726], [0.37, 8.376, 16.637], [5.065, 5.336, 12.341], [4.584, 6.848, 20.68], [2.412, 1.486, 15.57], [4.645, 9.707, 17.151], [4.583, 2.85, 22.257], [9.836, 6.812, 22.642], [1.086, 9.573, 20.872], [2.836, 3.999, 22.694], [7.444, 6.966, 16.321], [6.334, 1.558, 22.628], [6.465, 5.487, 19.088], [2.837, 10.688, 21.151], [1.079, 1.603, 20.672], [6.338, 10.689, 21.155], [4.582, 1.598, 20.671], [1.093, 6.538, 17.159], [9.838, 10.692, 21.158], [9.838, 9.256, 22.689], [2.238, 4.471, 16.324], [4.587, 9.571, 20.866], [8.087, 1.602, 20.675], [4.588, 8.104, 22.261], [1.068, 1.083, 18.573], [8.038, 6.588, 18.188], [1.084, 2.85, 22.262], [3.649, 3.017, 15.833], [6.331, 3.999, 22.684], [1.066, 4.766, 18.048], [8.076, 9.956, 18.362], [7.89, 3.369, 18.683], [8.089, 8.105, 22.262], [9.296, 8.247, 18.029], [6.335, 5.439, 21.16], [2.835, 5.44, 21.167], [3.123, 6.441, 16.069], [0.843, 10.423, 16.923], [1.087, 8.107, 22.266], [9.834, 1.56, 22.632], [4.235, 6.73, 17.829], [2.927, 0.36, 18.963], [5.976, 2.987, 18.79], [9.836, 5.442, 21.168], [8.09, 6.851, 20.679], [4.63, 4.686, 18.419], [9.86, 0.215, 19.111], [7.861, 4.528, 17.146], [8.087, 4.325, 20.874], [8.091, 9.573, 20.869], [3.564, 2.818, 17.956], [2.837, 6.812, 22.638], [5.404, 1.784, 16.298], [2.832, 1.557, 22.622], [1.086, 4.326, 20.88], [6.34, 6.809, 22.632], [7.432, 1.391, 15.77], [0.516, 2.765, 17.714], [4.582, 4.322, 20.869], [8.085, 2.853, 22.261], [9.834, 4.002, 22.694], [4.802, 1.249, 18.291], [4.874, 4.618, 16.46], [1.082, 6.853, 20.684], [2.815, 5.151, 12.476], [5.885, 9.0, 13.998], [0.425, 1.764, 15.8], [8.367, 2.801, 13.095], [6.589, 5.3, 15.746], [7.566, 9.974, 16.376], [2.885, 10.157, 16.234], [3.239, 0.826, 9.104], [1.196, 7.637, 13.524], [7.232, 0.734, 13.854], [2.333, 8.358, 15.788], [4.002, 3.595, 13.886], [4.614, 7.346, 13.424], [10.137, 8.196, 14.97], [9.14, 2.172, 15.164], [4.809, 8.202, 18.96]]}, "run_times": ["melt and quench of 2 cells with the learned potential PET-MAD, 64 runs (160 atoms): 2,763 to 6,867 s each on 4 vCPUs (AMD EPYC).", "r²SCAN relaxation, 128 runs (160 atoms): 96 to 1,149 s each on 16 vCPUs (AMD EPYC, Intel Xeon).", "HSE06 single point, 4 runs (160 atoms): 396 to 776 s each on 16 vCPUs (AMD EPYC, Intel Xeon)."]}